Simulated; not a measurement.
{"formula": "In2O3", "space_group": "Pbca", "property": "electronic permittivity and Born charges", "method": {"name": "HSE06 perturbation theory, with the ions held, on the structure from r²SCAN", "program": "dft", "known_error": "In our tests of HSE06 on 19 crystals without moments, the electronic permittivity was typically 2% from the measured one, and at worst 35% too low."}, "notes": ["The indices and the reflectance, at normal incidence, hold well below the gap and above the vibrations, and the polarisability is by Clausius and Mossotti's relation. A single permittivity is a mean over directions, and the single index and the reflectance follow from the mean electronic permittivity. The principal indices are listed lowest first, and the birefringence is their spread.", "Tensors have x along a and y in the plane of a and b, and a Born tensor is that of the atom at its site's listed position, with a row for each direction of the field. An element's sites are numbered in the structure's order.", "The structure's stability wasn't tested in HSE06.", "The remaining notes are on the crystal's structure and ground state.", "A real form can lie above another if it is made at high pressure or temperature. DFT can also misrank two forms, as r²SCAN puts rutile above anatase, and hcp Co above bcc.", "The gap of an oxide of Zn, Cd, In or tetravalent Sn in r²SCAN is often half the real one."], "caution": "Some of these results are doubtful; see the notes after them.", "values": {"electronic_permittivity": 4.28, "refractive_index": 2.07, "principal_refractive_indices": [2.058, 2.065, 2.082], "birefringence": 0.024, "reflectance_below_the_gap": 0.121, "electronic_polarisability_Å3_per_formula_unit": 7.81, "electronic_permittivity_tensor": [[4.34, 0, 0], [0, 4.24, 0], [0, 0, 4.27]], "born_charges_e": [{"site": "In1", "mean": 3.37, "tensor": [[3.42, -0.04, -0.02], [0.1, 3.28, -0.01], [-0.02, 0.08, 3.41]]}, {"site": "In2", "mean": 3.42, "tensor": [[3.45, 0.14, 0.06], [0.14, 3.45, -0.18], [0, -0.18, 3.37]]}, {"site": "O1", "mean": -2.28, "tensor": [[-2.24, -0.23, 0.06], [-0.33, -2.16, -0.06], [0.07, -0.21, -2.45]]}, {"site": "O2", "mean": -2.26, "tensor": [[-2.23, -0.34, -0.1], [-0.43, -2.02, -0.11], [-0.17, 0.02, -2.54]]}, {"site": "O3", "mean": -2.25, "tensor": [[-2.4, 0.02, 0.03], [0.02, -2.56, -0.14], [-0.04, -0.11, -1.81]]}]}, "measured": ["Measured on In2O3 (bixbyite, Ia-3): electronic permittivity 4.6.", "Measured on In2O3 (Ia-3): electronic permittivity 4.5.", "Measured on In2O3 (cubic, Tl2O3 type, Ia-3): refractive index 2.08 (at 589.3 nm).", "Measured on In2O3 (Ia-3): refractive index 1.95 (at 1250 nm).", "Measured on In2O3 (Ia-3): refractive index 2.0778 (at 643.8 nm, minimum-deviation prism)."], "structure": {"cell": {"a": 5.515, "b": 5.701, "c": 15.948}, "sites": [["In", "8c", 0.0001, 0.2026, 0.0707], ["In", "8c", 0.0025, 0.2432, 0.8182], ["O", "8c", 0.141, 0.1218, 0.2018], ["O", "8c", 0.1468, 0.6588, 0.5523], ["O", "8c", 0.2058, 0.5246, 0.8753]], "relaxed_in": "r²SCAN", "starting_structure": "a calculated one from the Materials Project"}, "ground_state": {"method": "r²SCAN", "program": "dft", "energy_above_hull_meV_per_atom": 32, "magnetic_order": "none"}, "notes_on_the_results": {"notes": ["Those differ slightly, which adds to the error of any difference between the runs, and can by itself fail a check.", "The field's k-mesh was a little too coarse. So HSE06's response is corrected by two thirds of the change that r²SCAN shows from that mesh to a converged one, since HSE06's electronic permittivity changed by about that share in our tests. Uncorrected, the mean electronic permittivity is 4.24.", "The remaining notes are on the crystal's structure and ground state.", "The crystal lies 32 meV per atom above another structure of this formula, a measured one (COD 2310009) in space group Ia-3."]}, "run_times": {"this_property": ["HSE06 single point (40 atoms, 12 k-points): 32 s on 16 vCPUs (AMD EPYC).", "HSE06 DFPT permittivity and Born charges with their ground state (40 atoms, 12 k-points): 21 min on 32 vCPUs (Intel Xeon).", "r²SCAN DFPT permittivity and Born charges with their ground state (40 atoms, 12 k-points): 3.3 min on 16 vCPUs (AMD EPYC).", "r²SCAN DFPT permittivity and Born charges with their ground state (40 atoms, 32 k-points, further k-points of its own for the field's response): 2.3 min on 16 vCPUs (AMD EPYC).", "Together these used 13 vCPU-hours."]}}